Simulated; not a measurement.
{"formula": "W3Fe", "space_group": "Cmmm", "property": "orbital make-up of the electronic states", "method": {"name": "r²SCAN, with Löwdin's projections of the states", "program": "our DFT code", "known_error": "In our tests on 61 crystals, our DFT code and VASP agreed within 0.05 eV on a centre and 1 point on a share nine times in ten, but another choice of orbitals often changes a share by 10 to 60% of itself, and typically moves a centre by 0.1 eV, or by 0.3 for an early metal's d and 0.7 for a metal's p."}, "notes": ["Our DFT code projects the states on free atoms' orbitals, made orthogonal by Löwdin's method, and our own script averages over energy, so counts and shares are approximate.", "A shell's centre is the mean energy of the middle 80% of its filled states, over all its element's atoms, and its marks are the means around their 10% and 90% points. Its count includes its share of the bonds, so a formally empty shell has one too.", "Energies are from the Fermi level, and states are counted down to −12 eV, or −17 for W 5d. A shell may have gaps between its marks, so its centre is a mean and needn't be a level. Weight in a distant band can pull a mark far out, and the centre too.", "Densities of states are of both spins, and are converged to about 5%, except beside narrow peaks and in dips. Those at the Fermi level are averaged over about 0.1 eV, so beside a steep edge they take in its tail.", "The rest of the states lies in shells that aren't named, such as most elements' outer s, or in no orbital, as between the atoms. Most metals' empty p shells aren't projected on, so their neighbours' counts and shares take in part of that weight.", "These states are calculated without spin–orbit coupling, which would split W 5d.", "The remaining notes are on the crystal's structure and ground state.", "r²SCAN puts the magnetic metals Cr, Fe and Co too low in energy beside many of their compounds, so one that has been made can seem unstable, most of all where that element is among its competing phases.", "r²SCAN can give a metal moments that are too large, or that the real one lacks, and can choose the wrong order."], "values": {"filled_shells": {"W 5d": {"electrons_per_atom": 5.0, "centre_eV": -3.14, "lower_mark_eV": -5.4, "upper_mark_eV": -1.1}, "Fe 3d": {"electrons_per_atom": 6.6, "centre_eV": -2.79, "lower_mark_eV": -4.6, "upper_mark_eV": -0.9}}, "states_at_the_fermi_level_per_eV_per_atom": 0.49, "mean_states_per_eV_per_atom_in_ranges_from_the_fermi_level": {"−1.5 to 0 eV": 0.7, "−0.3 to 0 eV": 0.49, "0 to 0.3 eV": 0.47, "0 to 1.5 eV": 0.67}, "shares_at_the_fermi_level_percent": {"W 5d": 63, "Fe 3d": 21, "the rest": 16}, "states_at_the_fermi_level_per_eV_per_atom_of_its_element": {"W 5d": 0.42, "Fe 3d": 0.41}}, "structure": {"cell": {"a": 3.154, "b": 4.376, "c": 8.667}, "sites": [["W", "2a", 0, 0, 0], ["W", "4l", 0, 0.5, 0.2606], ["Fe", "2d", 0, 0, 0.5]], "relaxed_in": "r²SCAN", "starting_structure": "a calculated one from the Alexandria database"}, "ground_state": {"method": "r²SCAN", "program": "our DFT code", "energy_above_hull_meV_per_atom": 110, "magnetic_order": "antiferromagnetic"}, "notes_on_the_results": {"notes": ["Within 1.5 eV of the Fermi level the density of states, per eV and atom and averaged over about 0.1 eV, is highest (1.08) at the lower end of that range. Within 1.5 eV of the Fermi level it is lowest (0.46) at +0.20 eV."]}, "run_times": {"this_property": ["Our DFT code, r²SCAN single point with density of states (8 atoms, 588 k-points, 2,704-point k-mesh for the density of states, spin-polarised): 49 s on 16 vCPUs (Intel Xeon)."]}}